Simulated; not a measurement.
{"formula": "Y2RhGe2", "space_group": "C2/m", "property": "optical response and colour of a metal", "method": {"name": "r²SCAN", "program": "dft", "known_error": "In our tests on 21 metals, its reflectance near 633 nm missed the measured one by 4 percentage points in the median, but by 19 to 28 in copper, TiN and AuAl₂, and in an earlier test by 38 in VN."}, "notes": ["The spectrum is that of independent particles, without local fields or spin–orbit coupling. The free electrons' damping isn't calculated, but taken as 0.1 eV. The transitions between bands are smeared by 0.1 eV, and their lifetimes, which would smooth peaks and dips, are left out.", "A reflectance is a flat surface's at normal incidence, and the colour is that of its mirror reflection in daylight. They and ε are means over polarisations. The film is free-standing and has that mean ε, and the sunlight is AM1.5G. The sphere is far smaller than the wavelength, and a value for a range is a mean over photon energy.", "The lowest plasmon is taken as the first energy at which ε₁ rises through zero with an ε₂ under 2, or under 5 if that zero is sharp. The strongest peak of energy loss can lie far higher. Over 8 eV ε₁ often grazes zero, so the plasmon can be many eV wide, and another zero could have counted. Its energy hasn't been tested against measurement."], "structure": {"cell": {"a": 10.497, "b": 4.288, "c": 10.301, "beta": 117.19}, "sites": [["Y", "4i", 0.0104, 0, 0.3318], ["Y", "4i", 0.1887, 0, 0.116], ["Rh", "4i", 0.2719, 0, 0.6577], ["Ge", "4i", 0.3549, 0, 0.4414], ["Ge", "4i", 0.4812, 0, 0.1163]], "relaxed_in": "r²SCAN", "starting_structure": "a calculated one from the Open Quantum Materials Database"}, "values": {"unscreened_plasma_energy_of_free_electrons_eV": 2.79, "least_unscreened_plasma_energy_over_polarisations_eV": 2.22, "polarisation_of_plasmon_and_onset": "in the direction in which the crystal conducts best", "lowest_plasmon_eV": 15.46, "interband_onset_eV": null, "reflectance_percent": {"450 nm": 43, "550 nm": 42, "633 nm": 46, "650 nm": 47}, "permittivity_at_633_nm": {"ε1": 3.1, "ε2": 16}, "interband_ε2": {"0.5 eV": 39, "0.75 eV": 31, "1 eV": 26, "1.25 eV": 20, "1.5 eV": 17, "2 eV": 15, "3 eV": 12, "5 eV": 9.1}, "colour_CIELAB": {"L*": 72, "a*": 2, "b*": 0, "C*": 2}, "sunlight_absorbed_by_an_opaque_piece_percent": 51, "daylight_through_a_10_nm_film_percent": 32, "width_of_hyperbolic_range_eV": 0.0, "absorption_of_a_small_sphere_in_water_um2_per_um3": {"400 to 700 nm": 15, "700 to 1350 nm": 6.5}, "mean_interband_ε2_from_800_to_2500_nm": 26}, "ground_state": {"method": "r²SCAN", "program": "dft", "energy_above_hull_meV_per_atom": 0, "magnetic_order": "none"}, "notes_on_the_results": {"notes": ["The free electrons' plasma energy is 2.79 eV (3.5 along b, 2.5 at 15° from a and 2.2 at 42° from c). The plasmon is given for light polarised in the direction in which the crystal conducts best. That polarisation's ε₁ first rises through zero at 0.81 eV, but with an ε₂ of 30 that is too damped to count as a plasmon. The lowest zero that is sharp, or has little loss, is the plasmon at 15.46 eV.", "For light polarised in the direction in which the crystal conducts best, the ε₂ of the transitions between bands is already over 1 at 0.3 eV, the lowest energy that is looked at, so no onset is given. A clear window, in which it stays under 1 just above the plasmon, is looked for only where the plasmon lies under 5 eV.", "At 633 nm, depending on the polarisation, the reflectance runs from 43 to 52%, a contrast of 9 points.", "The absorption of a small sphere of it in water has no strong, clear peak between 0.5 and 5 eV, but rises to 50 μm² per μm³ by 5 eV. The sphere's plasmon needs ε₁ near −3.5 and a small ε₂.", "From 4.40 eV to 5.79 eV, ε₁ is negative for one polarisation and positive for another, and that is the widest of several such stretches. But to count as hyperbolic it has to be larger in size than ε₂ in both, and no such range is 0.05 eV wide. Within that stretch it comes nearest at 5.09 eV, where ε is −0.99 + 9.3i at 50° from a and 1.1 + 10i along b."]}, "run_times": {"this_property": ["r²SCAN single point with independent-particle optics (10 atoms, 300 k-points, 158 bands, k·p interpolation between the k-points): 43 s on 16 vCPUs (AMD EPYC)."]}}